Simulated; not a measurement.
{"formula": "Ba2GeSe4", "space_group": "Ama2", "property": "lattice thermal conductivity", "of": {"temperature_K": 600}, "method": {"name": "the phonons' Boltzmann equation with three-phonon, four-phonon and isotope scattering, and wave-like tunnelling between branches, on forces from r²SCAN+rVV10", "program": "The DFT code, phono3py 4.13 and FourPhonon 1.3, with our own scripts for the force constants", "known_error": "In our test of r²SCAN near 300 K on 7 crystals with such strongly damped phonons, it was typically a factor of 1.4 from the measured value, and mostly too low."}, "notes": ["The crystal is taken as perfectly ordered, and any mixing of its elements on one kind of site, as in a solid solution, would usually lower the conductivity, and greatly if their masses differ widely.", "The conductivity is a mean over directions, for the perfect lattice as it is at 0 K, whether or not that survives to this temperature.", "The force constants were fitted to the forces in 100 randomly displaced supercells, with Born charges found by perturbation theory with r²SCAN.", "The strongest bonds set the cubic forces' share, which says little of a loosely held atom.", "The carriers' medians are weighted by the heat that each mode carries, and that of the free path needn't be the product of the other two. These medians follow whichever modes still carry the heat, so more scattering can raise them.", "Branches are counted from the lowest at each wavevector.", "The phonons' mesh has 630 wavevectors, and a listed mode's share of the heat is that of all its equivalent wavevectors together. The modes nearest Γ also stand for the longer waves that the mesh misses, so their shares, and those of the lowest frequencies, depend on the mesh. The four-phonon rates are sampled at random, so the lifetime and share of a mode that is scattered mostly that way can be far off.", "Tunnelling between branches is in the conductivity, and is left out of the shares of the heat and of the medians.", "An element's sites are numbered in the order in which the structure lists them.", "Wavevectors q are in the reciprocal axes of the conventional cell.", "The remaining notes are on the crystal's structure and ground state.", "The gap in r²SCAN+rVV10 is typically 20 to 30% too narrow, by our tests."], "caution": "Some of these results are doubtful; see the notes after them.", "values": {"conductivity_W_per_m_K": 0.33, "conductivity_by_axis_W_per_m_K": {"a": 0.34, "b": 0.31, "c": 0.35}, "isotopically_pure_conductivity_W_per_m_K": 0.34, "conductivity_in_100_nm_grains_W_per_m_K": 0.32, "conductivity_by_axis_within_one_100_nm_grain_W_per_m_K": {"a": 0.32, "b": 0.29, "c": 0.33}, "frequency_below_which_heat_is_carried_in_100_nm_grains_cm-1": {"50%": 31, "90%": 110}, "percent_of_heat_by_the_lowest_three_branches_in_100_nm_grains": 52, "lattice_thermal_diffusivity_mm2_per_s": 0.26, "isochoric_heat_capacity_MJ_per_m3_K": 1.28, "heat_carriers": {"median_free_path_nm": 3.7, "median_speed_km_per_s": 1.4, "median_lifetime_ps": 2.2, "percent_of_heat_capacity_that_carries_half_the_heat": 0.89}, "frequency_below_which_heat_is_carried_cm-1": {"50%": 25, "90%": 104}, "percent_of_heat_by_frequency_cm-1": {"0 to 20": 38, "20 to 40": 27, "40 to 60": 12, "60 to 80": 8, "80 to 100": 5, "100 to 120": 3, "120 to 140": 2, "140 to 160": 2, "over 160": 4}, "percent_of_heat_by_branch": {"1": 18, "2": 24, "3": 15, "4": 7, "5": 4, "6": 3, "7 to 42": 29}, "modes_that_carry_the_most_heat": [{"branch": 2, "at": "q = (1/7, 0, 0)", "equivalent_wavevectors": 2, "frequency_cm-1": 8, "speed_km_per_s": 1.8, "lifetime_ps": 39, "percent_of_heat": 3.1}, {"branch": 1, "at": "q = (1/7, 0, 0)", "equivalent_wavevectors": 2, "frequency_cm-1": 8, "speed_km_per_s": 1.7, "lifetime_ps": 36, "percent_of_heat": 2.8}, {"branch": 3, "at": "q = (0, 1/5, 0)", "equivalent_wavevectors": 2, "frequency_cm-1": 17, "speed_km_per_s": 2.8, "lifetime_ps": 8.9, "percent_of_heat": 2.8}, {"branch": 3, "at": "q = (0, 0, 1/9)", "equivalent_wavevectors": 2, "frequency_cm-1": 17, "speed_km_per_s": 3.5, "lifetime_ps": 7.8, "percent_of_heat": 2.7}, {"branch": 2, "at": "q = (0, 1/5, 0)", "equivalent_wavevectors": 2, "frequency_cm-1": 11, "speed_km_per_s": 1.7, "lifetime_ps": 21, "percent_of_heat": 2.5}, {"branch": 2, "at": "q = (0, 0, 1/9)", "equivalent_wavevectors": 2, "frequency_cm-1": 9, "speed_km_per_s": 1.7, "lifetime_ps": 24, "percent_of_heat": 2.1}, {"branch": 2, "at": "q = (0, 1/5, 1/9)", "equivalent_wavevectors": 4, "frequency_cm-1": 13, "speed_km_per_s": 1.6, "lifetime_ps": 12, "percent_of_heat": 1.8}, {"branch": 2, "at": "q = (1/7, 1/5, 1/9)", "equivalent_wavevectors": 8, "frequency_cm-1": 15, "speed_km_per_s": 1.6, "lifetime_ps": 6.9, "percent_of_heat": 1.8}], "heat_capacity_weighted_anharmonic_linewidth_percent_of_frequency": 7.5, "cubic_forces_at_classical_thermal_displacements_percent_of_harmonic": 29, "four_phonon_percent_of_heat_carrying_phonons_scattering": 24, "tunnelling_percent_of_conductivity": 49}, "structure": {"cell": {"a": 10.622, "b": 10.914, "c": 7.735}, "sites": [["Ba", "4a", 0, 0, 0], ["Ba", "4b", 0.25, 0.1874, 0.4446], ["Ge", "4b", 0.25, 0.2773, 0.9634], ["Se", "4b", 0.25, 0.0847, 0.8208], ["Se", "4b", 0.25, 0.4247, 0.7375], ["Se", "8c", 0.0652, 0.2895, 0.1341]], "relaxed_in": "r²SCAN+rVV10", "starting_structure": "a calculated one from the Open Quantum Materials Database"}, "ground_state": {"method": "r²SCAN+rVV10", "program": "dft", "energy_above_hull_meV_per_atom": 37, "magnetic_order": "none"}, "notes_on_the_results": {"notes": ["The conductivity would be 22% higher without four-phonon scattering, and unchanged in the relaxation-time approximation.", "Our own correction for the longest sound waves, which phono3py's mesh samples poorly, gives 7% of the conductivity.", "The grains' walls are taken to scatter every phonon. The conductivity in grains includes 0.16 W/(m K) of tunnelling, which was calculated again with the walls' scattering added to the modes' widths. The values by axis within one grain include tunnelling.", "Tunnelling isn't calculated again for the mean values without four-phonon scattering and with one isotope of each element, but is held at 0.16 W/(m K).", "By the fitted force constants, the lowest optical mode at Γ is 33 cm⁻¹, with 73% of its kinetic energy on Ba (62% on Ba1 and 11% on Ba2) and 27% on Se (11% on Se3); and the lowest mode of the waves that double the cell, at q = (1/2, 1/2, 1/2), is 18 cm⁻¹, with 63% of its kinetic energy on Ba (43% on Ba2 and 19% on Ba1) and 35% on Se (18% on Se2 and 10% on Se3). Under 40 cm⁻¹ the fit can be off by tens of cm⁻¹, and can hide a weak instability. A mode can be low because its atoms are heavy, so these shares needn't show which atom is held most loosely.", "At 600 K its phonons are strongly damped. Heat then also shifts their frequencies, which is left out, and can change the value by a third or more.", "A separate calculation of its harmonic spectrum, by frozen waves, found no imaginary mode at its own wavevectors.", "The remaining notes are on the crystal's structure and ground state.", "The crystal lies 37 meV per atom above another structure of this formula, a measured one (COD 7222505) in space group P2_1/m."]}, "run_times": {"this_property": ["Drawing of randomly displaced supercells: 1 s on 4 vCPUs (Intel Xeon).", "r²SCAN+rVV10 single point, 104 runs: from 7 s (42 atoms, 6 k-points) to 78 s (42 atoms, 12 k-points) on 16 vCPUs, summing to 42 min.", "r²SCAN DFPT permittivity and Born charges with their ground state (14 atoms, 32 k-points, further k-points of its own for the field's response): 17 s on 16 vCPUs (AMD EPYC).", "phono3py and FourPhonon, phonon Boltzmann transport with three-phonon scattering and randomly sampled four-phonon processes, after a fit of force constants to given forces (14 atoms, 630 three-phonon q-points): 4.3 min on 16 vCPUs (Intel Xeon).", "Together these used 12 vCPU-hours."]}}